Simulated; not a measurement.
{"formula": "CsRbHg2F8", "space_group": "I-4", "property": "magnetic ground state among collinear orders", "method": {"name": "r²SCAN", "program": "dft", "known_error": "On insulators without a U in our tests, it told rightly whether a magnet has a net moment or is an antiferromagnet in 124 of 135, missed measured ordered moments by 0.4 μB on average, and gave an order to 9 of 22 that really have none. Its competing phases and elements may have used any of our builds. Put on one zero, their energies agreed within 0.13 meV per atom in nine of ten, but about one magnetic run in fifty ended in another state."}, "notes": ["The moments are spins alone, and a site's is that within a sphere whose radius is about 0.4 of its atom's shortest bond.", "A label such as Hg1 counts that element's sites, in the structure's order.", "The values with spin–orbit coupling rest on a further run, with no atom moved and the spins started along c. All the others leave it out."], "caution": "Some of these results are doubtful; see the notes after them.", "values": {"magnetic_order": "antiferromagnetic", "kind_of_order_is_decided_in_this_method": true, "net_moment_μB_per_formula_unit": 0.0, "site_moments_μB": {"Hg1": [0.32, -0.32], "Hg2": [0.33, -0.33], "F1": [0.16, -0.16], "F2": [0.17, -0.17]}, "with_spin_orbit": {"sizes_of_spin_moments_μB": {"Hg": 0.33, "F": 0.16}}, "without_it_on_the_same_k_points": {"sizes_of_spin_moments_μB": {"Hg": 0.33, "F": 0.16}}, "list_of_orders": [{"order": "the ground state's order (spins opposed in half of the Hg1–Hg2 pairs at 4.13 Å, all of the Hg1–Hg1 pairs at 6.51 Å and all of the Hg2–Hg2 pairs at 6.51 Å)", "energy_meV_per_magnetic_atom": -6.8}, {"order": "spins opposed in half of the Hg1–Hg2 pairs at 4.13 Å, all of the Hg1–Hg1 pairs at 6.51 Å and none of the Hg2–Hg2 pairs at 6.51 Å", "energy_meV_per_magnetic_atom": -6.7}, {"order": "spins opposed in 1/4 of the Hg1–Hg2 pairs at 4.13 Å, half of the Hg1–Hg1 pairs at 6.51 Å and half of the Hg2–Hg2 pairs at 6.51 Å", "energy_meV_per_magnetic_atom": -3.6}, {"order": "parallel spins", "energy_meV_per_magnetic_atom": 0}, {"order": "spins opposed in all of the Hg1–Hg2 pairs at 4.13 Å, none of the Hg1–Hg1 pairs at 6.51 Å and none of the Hg2–Hg2 pairs at 6.51 Å", "energy_meV_per_magnetic_atom": 0.8}]}, "structure": {"cell": {"a": 6.507, "c": 10.178}, "sites": [["Cs", "2a", 0, 0, 0], ["Rb", "2c", 0, 0.5, 0.25], ["Hg", "2b", 0, 0, 0.5], ["Hg", "2d", 0, 0.5, 0.75], ["F", "8g", 0.0616, 0.3088, 0.5002], ["F", "8g", 0.1127, 0.7952, 0.747]], "relaxed_in": "r²SCAN", "starting_structure": "a calculated one from the Alexandria database"}, "ground_state": {"method": "r²SCAN", "program": "dft", "energy_above_hull_meV_per_atom": 8}, "notes_on_the_results": {"notes": ["By their coarse meshes of k-points, the list's energies can be several meV off.", "Spins are opposed in half of the Hg1–Hg2 pairs at 4.13 Å. The spins form (110) layers 2.3 Å apart, two up and two down.", "This is the lowest state found from eight collinear starts. The list's distances and energies, per Hg, are from rougher runs with fewer k-points, on the structure relaxed from parallel spins. With the full k-points, and relaxed only where that promised a gain, this state lies 6.8 meV per Hg below parallel spins. Relaxing this order promised next to no gain, so its structure is the one to which the parallel start relaxed. The list leaves out further states, from −3.2 up.", "At its size, the gap in r²SCAN is typically 20 to 40% too narrow, by our tests, and can be under half the real one."]}}